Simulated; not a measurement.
{"formula": "NaVSi2O6", "space_group": "C2/c", "property": "the elastic constants, and the bulk, shear and Young's moduli", "method": {"name": "small strains, starting from the crystal as relaxed in optB88-vdW", "program": "VASP 6.6.1", "run_in": "optB88-vdW", "as_run": ["VASP strained the relaxed crystal, in optB88-vdW."], "by_quantity": ["bulk modulus: optB88-vdW, Hill's mean"], "in_general": "The cell is strained slightly along each independent direction, its atoms are relaxed, and the elastic constants are read from the stresses, in the ground state's own method and magnetic order. The moduli are Hill's means for a dense polycrystal at 0 K. They say how a perfect crystal gives at first, and nothing of when it yields or breaks. Our DFT code, VASP or ABINIT gives the forces and stresses, and our own scripts fit the constants to them. Outside our DFT code they also relax the atoms, and they correct VASP's stress for its cutoff."}, "notes": ["VASP strained the relaxed crystal, in optB88-vdW."], "structure": {"cell": {"a": 9.719, "b": 8.714, "c": 5.304, "beta": 106.14}, "sites": [["Na", "4e", 0, 0.1964, 0.25], ["V", "4e", 0, 0.5917, 0.25], ["Si", "8f", 0.2083, 0.0924, 0.7609], ["O", "8f", 0.1163, 0.4168, 0.1472], ["O", "8f", 0.1365, 0.2593, 0.6878], ["O", "8f", 0.1468, 0.013, 0.9913]], "relaxed_in": "optB88-vdW", "starting_structure": "a measured one from the Crystallography Open Database"}, "values": {"bulk_modulus_in_GPa": 115, "shear_modulus_in_GPa": 68, "Young's_modulus_in_GPa": 170}, "notes_on_the_results": {"notes": ["Elastic constants in GPa (atoms relaxed under strains of about 1%, x along a and y in the plane of a and b): C₁₁ = 222, C₁₂ = 88.5, C₁₃ = 52.4, C₂₂ = 193, C₂₃ = 53.6, C₃₃ = 262, C₄₄ = 60.4, C₅₅ = 45.0, C₆₆ = 93.3, C₁₅ = 14.4, C₂₅ = 18.6, C₃₅ = 20.3, C₄₆ = −5.4.", "A polycrystal, by Hill's mean: bulk modulus 115 GPa, shear modulus 68.0 GPa, Young's modulus 170 GPa, Poisson's ratio 0.25."]}, "run_times": {"this_calculation": ["The learned potential PET-OMat, finite-difference Hessian to precondition DFT's relaxation, 9 runs (20 atoms): 13 to 15 s each on 4 vCPUs (Intel Xeon), summing to 2.0 min.", "VASP, optB88-vdW relaxation in a fixed cell for the elastic constants, 9 runs (20 atoms, 891 k-points, spin-polarised): from 42 min (2 steps) to 3.6 h (5 steps) on 32 vCPUs, summing to 17 h.", "VASP, optB88-vdW single point for the elastic constants (20 atoms, 891 k-points, spin-polarised): 25 min on 32 vCPUs (AMD EPYC).", "Together these used 546 vCPU-hours."]}}